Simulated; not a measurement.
{"property": "capture of carriers at a defect's level", "host": "wurtzite GaN", "formula": "GaN", "space_group": "P6_3mc", "defect": "Ca on a site of Ga next to a vacancy of Ga", "symbol": "Ca_Ga–v_Ga", "level": "(-1/-2)", "method": "Every value is calculated by DFT, and not measured, in our plane-wave PAW DFT code. Each is under its method's name: the screened hybrid HSE06; DD-r²SCAN, which is r²SCAN with a share of 1/ε∞ = 0.184 of unscreened exact exchange; the middle-range hybrid HISS; or plain r²SCAN, whose gap is too narrow. The cell has 156 sites, on r²SCAN's lattice, with one mean-value k-point and smooth cutoffs centred on 480 eV (HSE06 and HISS) and 510 eV (DD-r²SCAN and r²SCAN). Each charge's start came from a search of many sites, shapes and spins in r²SCAN and HSE06, on an earlier build. HSE06 relaxed those starts. To find two states that a downhill path joins, one charge's structure is then given the other charge and relaxed. Each method relaxed both states at those spins, and followed each along the line through the minima, with closed shells kept unpolarised. Lower electronic states were searched for at both minima's structures, and not at the other points. The points take a looser SCF tolerance than the default, which moved a test's energy by under 0.2 meV. Where the carrier leaves its orbital on the defect, the difference of the two curves is extended as a straight line. Levels have Kumagai and Oba's correction (Phys. Rev. B 89, 195205), and count from that method's own band edges. The ions beyond the cell are added, as a second vibration that a point charge displaces, to the relaxation energies, Huang–Rhys factors, light, barriers and cross-sections. Cross-sections follow Alkauskas, Yan and Van de Walle (Phys. Rev. B 90, 075202), on each method's anharmonic curves. All take HSE06's electron–phonon coupling with the bands within 26 meV of the edge, uncorrected for the cell's charge, and a point charge's Sommerfeld factor at HSE06's harmonic mean mass. That analysis is by our own code. There is no spin–orbit coupling, dispersion term, vibrational entropy or narrowing of the gap by vibrations.", "lab_check": {"result": "This kind missed most of the marks that were set before it was compared with measurements. Only its levels passed. The figures are HSE06's, mostly for Si, Ge and GaN, and no gate oxide or silicon nitride was checked.", "levels": "Passed in HSE06 and DD-r²SCAN, and missed in the other two. 55 of 57 were found, and missed by 0.13 eV on average (10% of the gap), and by up to 0.67. DD-r²SCAN's missed by 0.13, HISS's by 0.18 and r²SCAN's by 0.28. Differences within a host missed by 0.14 eV, which is 90% of their mean size, though those over 0.2 eV had the right sign in 93% of pairs. The only three in oxides (Ga₂O₃ and ZnO) were all about 0.4 eV too shallow (34 to 71% of their depth). HSE06's gaps of GaN and AlN are 8% too narrow, and the other hybrids' 5 to 16% too wide. Oxides' gaps may be further off.", "relaxation_energies": "Missed. 20 were too large by 0.17 eV on average (53% of the measured mean), as an offset and not a factor, and the other hybrids' were larger still. In GaN about 0.07 eV of that comes from how the measured ones are defined. Changes within a host were good to 28%, and those over 0.1 eV had the right sign in 96% of pairs. Ten phonon energies were 37% too low, largely as they leave out the ions beyond the cell.", "light": "Missed. All 16 energies were too low, by 0.45 eV on average (17%; DD-r²SCAN's missed by 12% and HISS's by 11%) and by up to 1.3 in ZnO, though changes over 0.2 eV within a host all had the right sign. Ten widths in GaN were within 11% on average, but their order was unreliable.", "cross_sections": "Missed badly. 30 of 44 got a value. The 16 that release under three times their relaxation energy were off by a median factor of 10, and by up to 10⁵. The other 14 were off by a median factor of about 6,000, and by up to 10¹⁰ or more, nearly all too low, as were all 7 at attractive centres.", "barriers": "Missed. The cross-sections' own had a value for only 11, which missed by 0.02 eV on average, or as much as their size. Of the 16 classical barriers on the curves, 8 were under 0.1 eV, and the rest were 0.12 to 2.3 eV. So a high barrier or a small cross-section here doesn't show that the real capture is slow."}, "known_error": "A random sample, of 69 levels of 25 defects, was repeated in HSE06 in a cell about twice as large, at one k-point. In gaps over 2 eV the levels moved by 0.3% of the gap on average, the relaxation energies by 1.5% of their mean and the barriers by 5% of theirs. In narrower gaps those were 1.3%, 7% and 27%, the last mostly in a few cases. Cross-sections typically moved under twofold, but at worst by over 10⁵ (in Ge). By the later, fuller set of those repeats, about one in nine distances between the minima, and one in seven Huang–Rhys factors, moved by 10% or more. Searching 26 crossings in all coordinates changed their barriers by about 20% of their mean, and lowered 5 by over 0.1 eV. In a small cell, VASP's HSE06 repeated 172 sums of the two relaxation energies to 0.3% of their mean in the wider gaps, and to 0.5% in the narrower. In one more it ended in another electronic state, and was 55% higher. A barrier that rests on an extended curve is rough. Searching 61 defects again, with three times the random moves, found a lower state at 7 of their 183 stable charges (4%).", "definitions": "Q is the mass-weighted distance along the straight line from the higher charge's minimum (x = 0) to the lower's (x = 1). A charge's relaxation energy is its energy at the other's structure above its own minimum. Its phonon energy is from the cell's curvature along Q about that minimum, and its Huang–Rhys factor counts the phonons in its relaxation. A barrier on the curves is the least classical energy at which the two states meet, with the carrier at its band's edge. Tunnelling or a crossing off the line can make a real activation energy far lower, and a repulsive centre's field adds to it. Marcus's is (released − λ)²/4λ, for the mean relaxation energy λ, where the two are within twofold. A capture is inverted if it releases more than the final charge's relaxation energy. Light's energies are vertical ones, between the level and that band's edge. They're given where they lie in the gap and both charges keep the carrier on the defect, and don't show that it glows. A width is at half height, for a Gaussian. It takes one vibration along the line for all those in the cell, and so is narrower than they would give wherever soft and stiff ones both take part. A cross-section is for direct capture by many phonons alone, into one final structure, and is the coefficient over √(3kT/m), with the density-of-states mass. It leaves out capture through excited or hydrogen-like states, other vibrations, Auger capture and light, so a real one can be far larger. The carrier is taken to be in its band, though many oxides trap holes by themselves. A host's atom between the sites, with an empty site beside it, has sometimes just swung aside by about 1 Å, with its bonds whole. A small v is a vacancy.", "notes_with_values_in_HSE06_unless_they_name_another_method": ["Some of these results are doubtful; see the notes after them."], "band_gap_eV": {"HSE06": 3.21, "DD-r²SCAN": 3.69, "HISS": 4.06, "r²SCAN": 2.36}, "level_above_valence_band_eV": {"HSE06": 1.62, "DD-r²SCAN": 1.93, "HISS": 2.09, "r²SCAN": 1.1}, "distance_between_the_minima_u½Å": {"HSE06": 2.29, "DD-r²SCAN": 2.3, "HISS": 1.86, "r²SCAN": 2.15}, "longest_move_of_an_atom_Å": {"HSE06": 0.25, "DD-r²SCAN": 0.25, "HISS": 0.13, "r²SCAN": 0.27}, "part_of_each_relaxation_energy_from_ions_beyond_the_cell_eV": 0.14, "states": [{"charge": -1, "net_spin_μB": 1, "structure_in_HSE06": "One Ca lies 0.45 Å from a 4-fold site of Ga, with 5 N at 2.19 to 2.79 Å. A 4-fold site of Ga is empty, 2.74 Å from the Ca."}, {"charge": -2, "net_spin_μB": 2, "structure_in_HSE06": "One Ca lies 0.36 Å from a 4-fold site of Ga, with 5 N at 2.18 to 2.82 Å. A 4-fold site of Ga is empty, 2.86 Å from the Ca."}], "electron_capture": {"reaction": "Ca_Ga–v_Ga(-1) + e⁻ → Ca_Ga–v_Ga(-2)", "centre": "repulsive", "energy_released_eV": {"HSE06": 1.6, "DD-r²SCAN": 1.76, "HISS": 1.97, "r²SCAN": 1.27}}, "hole_capture": {"reaction": "Ca_Ga–v_Ga(-2) + h⁺ → Ca_Ga–v_Ga(-1)", "centre": "attractive", "energy_released_eV": {"HSE06": 1.62, "DD-r²SCAN": 1.93, "HISS": 2.09, "r²SCAN": 1.1}}, "agreement_between_methods": {"the_level_lies": {"in the gap's upper half": "HSE06, DD-r²SCAN and HISS", "in the gap's lower half": "r²SCAN"}}, "atoms_in_HSE06": {"bonds_and_near_distances_that_change_most_Å_from_-1_to_-2": ["N1–N6 3.199 → 3.388", "N6–N5 3.637 → 3.502", "N2–N1 3.497 → 3.589", "Ga3–N5 1.926 → 1.858", "Ga2–N5 1.938 → 1.870", "Ga1–N5 1.927 → 1.866", "N8–Ga2 1.924 → 1.961", "N10–Ga1 1.957 → 1.991", "N9–Ga2 1.941 → 1.974"], "shortest_distances_between_a_vacancy's_neighbours_Å": ["N–N 3.20 → 3.27 (3.18 in the perfect crystal)", "N–N 3.20 → 3.39 (3.18 in the perfect crystal)", "N–N 3.55 → 3.48 (3.18 in the perfect crystal)", "N–N 3.50 → 3.59 (3.18 in the perfect crystal)", "N–N 3.55 → 3.58 (3.18 in the perfect crystal)", "N–N 3.64 → 3.50 (3.18 in the perfect crystal)"], "columns": "atom | place at x = 0, in Å from the defect's middle | move to x = 1, in Å | moments at x = 0 and 1, in μB | Bader charges likewise", "nearest_atoms": ["Ca1 | -0.71 0.41 1.09 | -0.12 0.07 0.04 | 0.07 0.03 | 1.49 1.48", "N1 | 1.16 -0.67 0.76 | -0.11 0.06 0.21 | 0.74 0.74 | -1.24 -1.27", "N2 | -1.01 0.59 -1.68 | -0.03 0.03 0.00 | -0.01 0.02 | -1.68 -1.68", "N3 | -2.70 -0.54 0.77 | -0.05 -0.03 -0.02 | 0.01 0.00 | -1.74 -1.75", "N4 | -0.88 2.60 0.77 | 0.00 0.06 -0.01 | 0.01 0.00 | -1.74 -1.75", "N5 | 0.72 -2.52 -1.82 | 0.02 0.14 0.07 | 0.76 0.08 | -1.21 -1.63", "N6 | 2.54 0.63 -1.81 | 0.00 0.00 0.01 | -0.75 0.74 | -1.21 -1.23", "N7 | -0.86 0.49 3.49 | -0.01 0.01 0.03 | 0.00 0.01 | -1.73 -1.73", "Ga1 | -0.93 -3.16 -1.07 | 0.09 0.04 -0.04 | 0.03 0.00 | 1.69 1.68", "N8 | 0.70 -0.40 -4.30 | 0.00 -0.01 0.00 | 0.00 0.01 | -1.67 -1.67", "Ga2 | 0.72 -2.24 -3.74 | 0.01 0.00 0.12 | 0.03 0.00 | 1.69 1.68", "Ga3 | 2.36 -3.19 -1.07 | -0.07 0.02 -0.03 | 0.03 0.00 | 1.70 1.69", "N9 | -0.88 -3.17 -4.34 | 0.01 0.01 0.00 | 0.01 0.00 | -1.69 -1.70", "N10 | -0.89 -5.00 -1.73 | -0.01 -0.01 0.00 | 0.03 0.00 | -1.68 -1.69"]}, "host_crystal": {"primitive_cell_Å": ["3.1839 0.0000 0.0000", "-1.5920 2.7574 0.0000", "0.0000 0.0000 5.1846"], "supercell_matrix": [[3, -1, 1], [-2, -3, 2], [1, -2, -2]], "nearest_image_Å": 12.6, "means_over_directions_in_r²SCAN": {"optical_permittivity": 5.43, "static_permittivity": 9.95, "mean_longitudinal_optical_phonon_meV": 91}, "masses_of_one_band_and_valley_in_HSE06": {"electron": {"density_of_states": 0.2, "harmonic_mean": 0.2}, "hole": {"density_of_states": 1.4, "harmonic_mean": 0.51}}}, "notes_on_the_results": {"notes_with_values_in_HSE06_unless_they_name_another_method": ["This Ca_Ga–v_Ga(-1) lies 0.78 eV above the lowest that was found at that charge, and so is metastable. The level between the two charges' lowest states is at 2.40 eV from the valence band's edge.", "Ca_Ga–v_Ga(-1) has opposed moments, and may be a broken-symmetry stand-in for its true spin state.", "Ca_Ga–v_Ga(-2) is never the lowest charge (a negative U), by at least 0.17 eV: -1 and -3 are equal at 2.22 eV from the valence band's edge.", "In the search for starts this pair at -2 lay above its separated parts at every Fermi level, so there it isn't bound, and would last only while they can't move.", "In HSE06, DD-r²SCAN, HISS and r²SCAN the carrier couldn't be followed, since in HSE06 another atom's moment also reverses between the two states, so there are no curves."]}, "run_times": ["HSE06 relaxation and search for lower electronic states in our DFT code, 4 runs (155 atoms): 21 to 63 s each on one H100.", "HSE06 in our DFT code: both charges' relaxations, the points of both curves, and the searches for lower electronic states (155 atoms): 274 s on one H100.", "HSE06 relaxation of the perfect supercell, and band edges in the primitive cell, in our DFT code (156 atoms): 19 s on one H200.", "HSE06 electron–phonon couplings with the band edges in our DFT code (155 atoms): 100 s on one H100.", "DD-r²SCAN in our DFT code: both charges' relaxations, the points of both curves, and the searches for lower electronic states (155 atoms): 344 s on one H100.", "DD-r²SCAN relaxation of the perfect supercell, and band edges in the primitive cell, in our DFT code (156 atoms): 17 s on one H200.", "HISS in our DFT code: both charges' relaxations, the points of both curves, and the searches for lower electronic states (155 atoms): 427 s on one H100.", "HISS relaxation of the perfect supercell, and band edges in the primitive cell, in our DFT code (156 atoms): 28 s on one H200.", "r²SCAN in our DFT code: both charges' relaxations, the points of both curves, and the searches for lower electronic states (155 atoms): 1,571 s on 32 vCPUs (AMD EPYC 9755).", "r²SCAN relaxation of the perfect supercell, and band edges in the primitive cell, in our DFT code (156 atoms): 12 s on one H200."]}